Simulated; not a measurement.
{"formula": "Bi2TiO5", "space_group": "Cmcm", "property": "band gap", "method": {"name": "HSE06, without phonons or spin–orbit coupling, but for the values that name the coupling", "program": "dft", "known_error": "In our tests on 25 oxides of early transition metals to which it gave 2 to 4 eV, HSE06 missed the measured gap, mostly an edge of absorption, by 0.4 eV on average, and was usually too wide."}, "notes": ["HSE06's band edges were sought on its k-mesh, at points where the ground state's bands lie at or near their edges, and where its own levels pointed to a narrower gap. So a place that symmetry doesn't fix is usually taken from those bands, and is only rough.", "The change that spin–orbit coupling makes to the gap is from HSE06 made self-consistent with it.", "Coordinates of k are in the reciprocal axes of the conventional cell."], "values": {"band_gap_eV": 2.73, "gap_type": "indirect", "valence_top_at": "near k = (0.38, 1, 0)", "conduction_bottom_at": "Γ", "least_direct_gap_eV": 2.89, "least_direct_gap_at": "Γ", "band_gap_with_spin_orbit_eV": 2.58, "least_direct_gap_with_spin_orbit_eV": 2.75}, "structure": {"cell": {"a": 3.958, "b": 12.531, "c": 10.222}, "sites": [["Bi", "8f", 0, 0.1437, 0.0745], ["Ti", "4c", 0, 0.8385, 0.25], ["O", "4c", 0, 0.2961, 0.25], ["O", "8f", 0, 0.0654, 0.6165], ["O", "8f", 0, 0.2749, 0.5816]], "relaxed_in": "r²SCAN", "starting_structure": "a calculated one from the Materials Project"}, "ground_state": {"method": "r²SCAN", "program": "dft", "energy_above_hull_meV_per_atom": 114, "band_gap_eV": 2.09, "band_gap_with_spin_orbit_eV": 1.96, "magnetic_order": "none"}, "notes_on_the_results": {"notes": ["The remaining notes are on the crystal's structure and ground state.", "Another structure of this formula, one from the Materials Project in space group Cmc2_1, lies 101 meV per atom below the crystal."]}, "run_times": {"this_property": ["HSE06 single point with band energies, 2 runs (16 atoms, bands at 1 k-point): 12 s (20 k-points) and 23 s (48 k-points) on 16 vCPUs (AMD EPYC).", "HSE06+SOC single point with band energies (16 atoms, 20 k-points, bands at 1 k-point): 76 s on 16 vCPUs (AMD EPYC).", "Together these used 30 vCPU-minutes."]}}